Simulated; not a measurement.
{"formula": "Ho5PdSb2", "space_group": "Pnma", "property": "relaxed structure and formation energy", "method": {"name": "r²SCAN+rVV10", "program": "our DFT code", "known_error": "On compounds with a large volume per atom in our tests, it missed measured formation enthalpies by 0.06 eV per atom and volumes by 1.7% on average. Its competing phases and elements may have used any of our builds. Put on one zero, their energies agreed within 0.13 meV per atom in nine of ten, but about one magnetic run in fifty ended in another state."}, "notes": ["A learned potential took the relaxation's first steps, and DFT finished it. No distortion of lower symmetry was looked for, except any that an order of spins or orbitals brings, so the crystal may be unstable against one.", "The values with spin–orbit coupling rest on a further run, with no atom moved and the spins started along c. All the others leave it out. The coupling's change in the states at the Fermi level is from a coarse mesh of k-points, which in our tests left it up to 0.06 per eV per atom off.", "The hull is built from a list of measured and predicted phases of these elements, in the same method. Most of those were relaxed by a learned potential and then loosely by DFT, which in a few left the potential's cell as it was.", "The states at the Fermi level are averaged over about 0.1 eV.", "A label such as Ho1 counts that element's sites, in the structure's order.", "Our list of phases has no other structure of this formula, so none was compared.", "Ho is calculated as trivalent, with its 4f electrons held in the core, so their moment and levels are left out. Its PAW file is pslibrary's, regenerated with an added f projector that was set by agreement with VASP.", "Its values with spin–orbit coupling are our DFT code's without it, plus the changes that VASP finds in r²SCAN, since our DFT code can't add it with our PAW files that hold 4f electrons in the core."], "caution": "Some of these results are doubtful; see the notes after them.", "structure": {"cell": {"a": 12.052, "b": 8.787, "c": 7.898}, "sites": [["Ho", "4c", 0.0005, 0.25, 0.0402], ["Ho", "4c", 0.2129, 0.25, 0.3335], ["Ho", "4c", 0.3013, 0.25, 0.8618], ["Ho", "8d", 0.0689, 0.0453, 0.6826], ["Pd", "4c", 0.4851, 0.25, 0.0816], ["Sb", "8d", 0.1735, 0.5072, 0.0642]], "relaxed_in": "r²SCAN+rVV10", "before_relaxation": {"source": "a calculated one from the Materials Project", "space_group": "Pnma", "cell": {"a": 12.122, "b": 8.934, "c": 7.927}, "sites": [["Ho", "4c", 0.0009, 0.25, 0.0389], ["Ho", "4c", 0.2145, 0.25, 0.3318], ["Ho", "4c", 0.2979, 0.25, 0.8622], ["Ho", "8d", 0.0671, 0.0486, 0.6818], ["Pd", "4c", 0.4837, 0.25, 0.0851], ["Sb", "8d", 0.1735, 0.508, 0.0655]]}}, "values": {"formation_energy_eV_per_atom": -0.97, "energy_above_hull_meV_per_atom": 0, "band_gap_eV": 0.0, "states_at_fermi_level_per_eV_per_atom": 0.55, "unenhanced_sommerfeld_coefficient_mJ_per_K2_per_mol_of_atoms": 1.29, "density_g_per_cm3": 9.33, "volume_Å3_per_atom": 26.14, "magnetic_order_without_4f_moments": "ferromagnetic", "kind_of_order_is_decided_in_this_method": false, "net_moment_without_4f_moments_μB_per_formula_unit": 0.91, "formation_energy_with_spin_orbit_eV_per_atom": -0.967, "band_gap_with_spin_orbit_eV": 0.0, "states_at_fermi_level_with_spin_orbit_per_eV_per_atom": 0.58, "dimensions_of_bonding": 3, "is_polar": false, "nearest_neighbours_Å": {"Ho–Pd": 2.79, "Ho–Sb": 3.08}, "neighbours": {"Ho1": "1 Pd at 2.99 Å, 4 Sb (2 at 3.08 and 2 at 3.10 Å) and 6 Ho (3 at 3.45, 2 at 3.50 and 1 at 3.61 Å)", "Ho2": "1 Pd at 2.83 Å, 4 Sb (2 at 3.12 and 2 at 3.14 Å) and 4 Ho (1 at 3.45, 1 at 3.61 and 2 at 3.72 Å)", "Ho3": "1 Pd at 2.81 Å, 4 Sb (2 at 3.17 and 2 at 3.19 Å) and 4 Ho (2 at 3.62 and 2 at 3.71 Å)", "Ho4": "2 Pd at 2.79 and 2.93 Å (107° apart), 3 Sb (1 at 3.26, 1 at 3.30 and 1 at 3.56 Å) and 7 Ho at 3.42 to 3.72 Å", "Pd": "7 Ho at 2.79 to 2.99 Å", "Sb": "9 Ho at 3.08 to 3.56 Å"}, "lowest_mixture_of_other_formulas": [{"formula": "Ho5Sb3", "space_group": "P6_3/mcm", "share_of_atoms": 0.5, "formation_energy_eV_per_atom": -1.083, "structure_is_from": "the Materials Project"}, {"formula": "Ho5Pd2Sb", "space_group": "I4/mcm", "share_of_atoms": 0.5, "formation_energy_eV_per_atom": -0.857, "structure_is_from": "the Materials Project"}], "energy_above_that_mixture_meV_per_atom": -1}, "notes_on_the_results": {"notes": ["Its only moments lie outside the 4f shells of Ho. The real crystal's order would be set by the 4f moments, which are left out.", "The formation energy is relative to hcp Ho (with weak ferromagnetic 5d moments in r²SCAN+rVV10; another order or stacking of that metal may lie slightly lower), fcc Pd (ferromagnetic in r²SCAN+rVV10, unlike the real metal; the moments lower that metal by about 10 meV per Pd atom) and rhombohedral Sb.", "The relaxed crystal is itself among the listed phases, one from the Materials Project, and the Materials Project or the COD lists a sample in its space group.", "Formation energies here have false steps from one lanthanide to the next. The energy above the hull mostly cancels these steps. These calculations overstate the lanthanides' contraction.", "The magnetic order is undecided, since a rougher run with opposed spins, which are slight within the atomic spheres, ended near or below parallel spins and wasn't followed up. DFT often gives a metal weak moments, outside its 4f shells, that the real one lacks, so this one's may not be real. In the real crystal, ordered 4f spins can induce such weak moments, and set their order."]}, "run_times": {"relaxation_and_ground_state": ["The learned potential PET-OMat, first guess at the structure, which DFT may not use (32 atoms): 8 s on 4 vCPUs (Intel Xeon).", "Our DFT code, r²SCAN+rVV10 single point, 7 runs (32 atoms, spin-polarised): from 2.6 min (18 k-points) to 22 min (54 k-points, light settings) on 4 vCPUs, summing to 62 min.", "Our DFT code, r²SCAN+rVV10 single point, 5 runs: from 16 s (32 atoms, 54 k-points, light settings) to 3.3 min (64 atoms, 24 k-points, spin-polarised, light settings) on 16 vCPUs, summing to 6.2 min.", "Our DFT code, r²SCAN+rVV10 single point, 2 runs (32 atoms, spin-polarised): 5 s (54 k-points, light settings) and 8 s (120 k-points) on one H100 GPU.", "Our DFT code, r²SCAN+rVV10 relaxation, 2 runs (32 atoms, 75 k-points): 6 s (6 steps) and 10 s (spin-polarised, 5 steps) on one H100 GPU.", "Our DFT code, r²SCAN+rVV10 single point with band energies (32 atoms, 120 k-points, bands at 72 k-points, spin-polarised): 3.4 min on 16 vCPUs (AMD EPYC)."]}}